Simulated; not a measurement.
{"formula": "BeSiN2", "space_group": "I-42d", "property": "point defect", "of": {"defect": "N vacancy"}, "method": {"name": "DD-RSH-CAM supercell at one k-point, with the atoms held where r²SCAN left them after a search in PBEsol, and corrected for its size", "program": "VASP 6.6.1, with our DFT code for the band gap and the permittivities, and pydefect 0.10.1 for the correction", "known_error": "Seven anion vacancies' levels were 0.2 eV from measured ones on average."}, "notes": ["Charges from +3 to −3 were calculated, in a supercell of 96 atoms whose images lie 9.5 Å apart. There, at one mean-value k-point, away from Γ, VASP relaxed 20 defect structures with PBEsol, and then, with r²SCAN, the best at each charge that the defect held. A relaxation stops, often at its first step in the second functional, once it is predicted to gain under 4 meV more in the first or 8 meV in the second, and that gain is counted. One that runs out of steps may have up to 50 meV left. The size correction (after Kumagai and Oba) uses a static permittivity of 8.2 to 8.4 by axis.", "The remaining notes are on the crystal's structure and ground state.", "The gap in r²SCAN is typically 20 to 30% too narrow, by our tests."], "caution": "Some of these results are doubtful; see the notes after them.", "values": {"host_band_gap_eV": 5.81, "stable_charges": [3, 1, 0, -1], "further_charges_may_be_stable": true, "transition_levels": [{"charges": "+3/+1", "above_valence_band_eV": 1.43, "below_conduction_band_eV": 4.38}, {"charges": "+1/0", "above_valence_band_eV": 5.23, "below_conduction_band_eV": 0.57}, {"charges": "0/-1", "above_valence_band_eV": 5.61, "below_conduction_band_eV": 0.2}]}, "structure": {"cell": {"a": 4.051, "c": 8.116}, "sites": [["Be", "4a", 0, 0, 0], ["Si", "4b", 0, 0, 0.5], ["N", "8d", 0.2558, 0.25, 0.125]], "relaxed_in": "r²SCAN", "starting_structure": "a calculated one from the Alexandria database"}, "ground_state": {"method": "r²SCAN", "program": "our DFT code", "energy_above_hull_meV_per_atom": 0, "magnetic_order": "none"}, "notes_on_the_results": {"notes": ["VASP then ran DD-RSH-CAM on six of the defect's structures and on the perfect cell, with the atoms held. Those are the states that were stable in r²SCAN or might become so, and the hybrid hasn't tested any other charge. The valence-band top is the perfect cell's highest level, moved by r²SCAN's step from its k-point to the true top, and the gap of 5.8 eV is DD-RSH-CAM's by our DFT code. DD-RSH-CAM's share of exact exchange falls from 100% at short range to 23% at long range, which is the inverse of the crystal's electronic permittivity, and is half way between at 0.3 Å.", "As the Fermi level rises through the gap, the defect's charge goes from +3 to +1, then 0, then −1. (+3/+1) lies 1.43 eV above the valence-band top and 4.38 eV below the conduction-band bottom. It takes more than one electron at once, but there the charge +2 lies 0.05 eV higher, so near that a negative U isn't shown. (+1/0) lies 5.23 eV above the valence-band top and 0.57 eV below the conduction-band bottom. (0/−1) lies 5.61 eV above the valence-band top and 0.20 eV below the conduction-band bottom.", "Counting from the valence-band top, the study from r²SCAN's energies, in HSE06's gap of 4.9 eV, has (+3/+2) at 0.85 eV; (+2/+1) at 0.88 eV; (+1/0) at 4.63 eV. That puts (+3/+2) 4.02 eV, (+2/+1) 3.99 eV and (+1/0) 0.24 eV below HSE06's conduction-band bottom.", "At a charge of +3, its 2 nearest Si (at first 1.74 Å away) move about 0.4 Å outwards, and its 2 nearest Be (at first 1.77 Å away) move about 0.4 Å outwards. At a charge of +1, its 2 nearest Si (at first 1.74 Å away) move about 0.05 Å inwards, and its 2 nearest Be (at first 1.77 Å away) move about 0.3 Å outwards. At a charge of 0, with one unpaired electron and 55% of the atoms' spin on two Be and two Si, its 2 nearest Si (at first 1.74 Å away) move about 0.1 Å inwards, and its 2 nearest Be (at first 1.77 Å away) move about 0.2 Å outwards. At a charge of −1, its 2 nearest Si (at first 1.74 Å away) move about 0.1 Å inwards, and its 2 nearest Be (at first 1.77 Å away) move about 0.05 Å outwards.", "Another form of this crystal is 2 meV per atom lower, so this one may be unstable to a distortion that this supercell can't hold."]}, "run_times": {"this_property": ["Our DFT code, r²SCAN DFPT permittivity and Born charges with their ground state (8 atoms, 128 k-points, further k-points of its own for the field's response): 7 s on 4 vCPUs (AMD EPYC).", "Our DFT code, RPA@r²SCAN dielectric matrix at one q-point with its ground state (8 atoms, 9 k-points, 598 empty bands, 150 eV screening cutoff): 9 s on 4 vCPUs (Intel Xeon).", "Our DFT code, DD-RSH-CAM single point (8 atoms, 75 k-points): 6 s on 16 vCPUs (Intel Xeon).", "Our DFT code, DD-RSH-CAM's screened stand-in single point with band energies (8 atoms, 75 k-points, bands at 1 k-point): 9 s on 16 vCPUs (Intel Xeon).", "Our DFT code, r²SCAN single point (8 atoms, 128 k-points): 5 s on 4 vCPUs (Intel Xeon).", "Our DFT code, HSE06 single point with band energies (8 atoms, 75 k-points, bands at 1 k-point): 8 s on 16 vCPUs (Intel Xeon).", "Our DFT code, r²SCAN single point with band energies (8 atoms, 245 k-points, bands at 4 k-points): 5 s on 4 vCPUs (Intel Xeon).", "Our DFT code, r²SCAN DFPT Γ-point phonons, permittivity and Born charges with their ground state (8 atoms, 128 k-points, further k-points of its own for the field's response): 17 s on 4 vCPUs (AMD EPYC).", "pydefect, finite-size charge corrections, 29 runs: 2 to 3 s each on 4 vCPUs, summing to 66 s.", "Its runs, timed or not, include those on the perfect crystal, and the semilocal search for the defect's structures."]}}